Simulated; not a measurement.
{"formula": "Mn3N2", "space_group": "R-3c", "property": "Bader charges", "method": {"name": "r²SCAN, with Bader's analysis of the density", "program": "our DFT code", "known_error": "In our tests on over 100 crystals, our DFT code's and VASP's mean charges of an element differed by 0.01 e in the median, and by about 0.3 e at most, in perchlorates, where our DFT code's match a calculation with all the electrons."}, "notes": ["A Bader charge is not an oxidation state: in a salt it's usually smaller, and in an alloy it also counts how the atoms share the space.", "Our own script averages the atoms' charges, and gives any maximum of the density on a bond between two like atoms of a non-metal or metalloid to those atoms.", "Electrons between the atoms, as in an electride, count as an atom's unless the density has a maximum there.", "The remaining notes are on the crystal's structure and ground state.", "r²SCAN can give a metal moments that are too large, or that the real one lacks, and can choose the wrong order.", "r²SCAN's large moments on Mn made several metals' volumes over 5% too large in our tests."], "caution": "The crystal's structure or ground state is in some doubt; see the notes after the results.", "values": {"mean_charges_e": {"Mn": 1.09, "N": -1.64}, "mean_basin_volumes_Å3": {"Mn": 10.6, "N": 10.9}}, "structure": {"cell": {"a": 5.073, "c": 14.455}, "sites": [["Mn", "18e", 0.324, 0, 0.25], ["N", "12c", 0, 0, 0.1556]], "relaxed_in": "r²SCAN", "starting_structure": "a calculated one from the Alexandria database"}, "ground_state": {"method": "r²SCAN", "program": "our DFT code", "energy_above_hull_meV_per_atom": 115, "magnetic_order": "antiferromagnetic"}, "notes_on_the_results": {"notes": ["The remaining notes are on the crystal's structure and ground state.", "The crystal lies 115 meV per atom above another structure of this formula, one from the Materials Project in space group I4/mmm.", "In its magnetic order, a distortion strains the crystal by up to 1.8% and shifts atoms by up to 0.05 Å, which is averaged out in the structure that is given."]}, "run_times": {"this_property": ["Our DFT code, r²SCAN single point with Bader charges (20 atoms, 420 k-points, spin-polarised): 88 s on 16 vCPUs (AMD EPYC)."]}}